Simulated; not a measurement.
{"formula": "NH4Cl", "space_group": "P-43m", "property": "formation and cohesive energy", "units": {"formation energy": "eV per atom", "cohesive energy": "eV per atom"}, "notes": ["These energies are for 0 K, without zero-point motion, and without spin–orbit coupling unless their method names it.", "The starting structure is a calculated one from the Materials Project, with 6 atoms in the primitive cell.", "At room temperature it is cubic, with its NH₄ ions in two orientations at random. This is the cubic form that it takes when cold, in which they all have the same.", "A method without structure_from relaxed the crystal itself. Its time sums all of its runs on this crystal, with any search of magnetic orders. A method with structure_from starts from that ground state, whose runs its time leaves out, and so does one with relaxed_again_from, which then relaxes the crystal by its own method. Runs on elements and free atoms, which many crystals share, are mostly left out too. Machines differ, so like runs' times can differ severalfold. K-points are counted before symmetry."], "calculated": {"the local density approximation": [{"method": "LDA", "program": "our DFT code", "notes": ["Its PAW files were made for PBE, and in tests two programs' LDA formation energies typically differed by 0.01 eV per atom, and by 0.02 in oxides."], "values": {"formation energy": -0.848}, "vCPU_hours": 0.023, "longest_run": "Our DFT code, LDA single point (6 atoms, 256 k-points, spin-polarised): 5 s on 4 vCPUs (Intel Xeon)"}], "GGAs": [{"method": "BLYP", "program": "our DFT code", "values": {"formation energy": -0.501}, "vCPU_hours": 0.022, "longest_run": "Our DFT code, BLYP single point (6 atoms, 256 k-points, spin-polarised): 5 s on 4 vCPUs (Intel Xeon)"}, {"method": "PBE", "program": "our DFT code", "values": {"formation energy": -0.608}, "vCPU_hours": 0.028, "longest_run": "Our DFT code, PBE relaxation (6 atoms, 256 k-points, 6 steps): 7 s on 4 vCPUs (Intel Xeon)"}, {"method": "PBEsol", "program": "our DFT code", "values": {"formation energy": -0.698}, "vCPU_hours": 0.029, "longest_run": "Our DFT code, PBEsol single point (6 atoms, 256 k-points, spin-polarised): 6 s on 4 vCPUs (Intel Xeon)"}, {"method": "revPBE", "program": "our DFT code", "values": {"formation energy": -0.5}, "vCPU_hours": 0.028, "longest_run": "Our DFT code, revPBE single point (6 atoms, 256 k-points, spin-polarised): 6 s on 4 vCPUs (Intel Xeon)"}, {"method": "RPBE", "program": "our DFT code", "values": {"formation energy": -0.503}, "vCPU_hours": 0.021, "longest_run": "Our DFT code, RPBE single point (6 atoms, 256 k-points, spin-polarised): 5 s on 4 vCPUs (Intel Xeon)"}], "GGAs with dispersion forces": [{"method": "BEEF-vdW", "program": "VASP 6.6.1", "values": {"formation energy": -0.552}}, {"method": "optB86b-vdW", "program": "VASP 6.6.1", "values": {"formation energy": -0.653}}, {"method": "optB88-vdW", "program": "VASP 6.6.1", "values": {"formation energy": -0.64}}, {"method": "PBE+D3", "program": "our DFT code", "values": {"formation energy": -0.68}, "vCPU_hours": 0.021, "longest_run": "Our DFT code, PBE+D3 single point (6 atoms, 256 k-points, spin-polarised): 5 s on 4 vCPUs (Intel Xeon)"}, {"method": "rev-vdW-DF2", "program": "VASP 6.6.1", "values": {"formation energy": -0.636}}, {"method": "revPBE+D3", "program": "our DFT code", "values": {"formation energy": -0.636}, "vCPU_hours": 0.024, "longest_run": "Our DFT code, revPBE+D3 single point (6 atoms, 256 k-points, spin-polarised): 5 s on 4 vCPUs (Intel Xeon)"}, {"method": "rVV10", "program": "VASP 6.6.1", "values": {"formation energy": -0.662}}, {"method": "vdW-DF-cx", "program": "VASP 6.6.1", "values": {"formation energy": -0.639}}, {"method": "vdW-DF2", "program": "VASP 6.6.1", "values": {"formation energy": -0.549}}, {"method": "vdW-DF3-opt2", "program": "VASP 6.6.1", "values": {"formation energy": -0.666}}], "meta-GGAs": [{"method": "LAK", "program": "VASP 6.6.1", "values": {"formation energy": -0.709}}, {"method": "MS2", "program": "VASP 6.6.1", "values": {"formation energy": -0.621}}, {"method": "revTPSS", "program": "VASP 6.6.1", "notes": ["In our tests this functional took one or more elements, which it isn't run on, to energies that seem too low by over 0.1 eV per atom. A compound could do the same."], "values": {"formation energy": -0.484}}, {"method": "r²SCAN", "program": "our DFT code", "values": {"formation energy": -0.664, "cohesive energy": 3.24}, "vCPU_hours": 0.028, "longest_run": "Our DFT code, r²SCAN single point (6 atoms, 256 k-points, spin-polarised): 6 s on 4 vCPUs (Intel Xeon)"}, {"method": "r²SCAN", "program": "VASP 6.6.1", "values": {"formation energy": -0.66, "cohesive energy": 3.22}}, {"method": "r²SCAN+D3", "program": "our DFT code", "values": {"formation energy": -0.7}, "vCPU_hours": 0.029, "longest_run": "Our DFT code, r²SCAN+D3 single point (6 atoms, 256 k-points, spin-polarised): 6 s on 4 vCPUs (Intel Xeon)"}, {"method": "r²SCAN+D4", "program": "our DFT code", "values": {"formation energy": -0.692}, "vCPU_hours": 0.024, "longest_run": "Our DFT code, r²SCAN+D4 single point (6 atoms, 256 k-points, spin-polarised): 7 s on 4 vCPUs (Intel Xeon)"}, {"method": "r²SCAN+rVV10", "program": "our DFT code", "values": {"formation energy": -0.706, "cohesive energy": 3.28}, "vCPU_hours": 0.026, "longest_run": "Our DFT code, r²SCAN+rVV10 relaxation (6 atoms, 256 k-points, 7 steps): 8 s on 4 vCPUs (Intel Xeon)"}, {"method": "SCAN", "program": "VASP 6.6.1", "values": {"formation energy": -0.68}}], "hybrid functionals": [{"method": "B3LYP", "program": "our DFT code", "values": {"formation energy": -0.563}, "vCPU_hours": 0.11, "longest_run": "Our DFT code, B3LYP relaxation (6 atoms, 54 k-points, 6 steps): 13 s on 16 vCPUs (Intel Xeon)"}, {"method": "HSE06+D3", "program": "our DFT code", "values": {"formation energy": -0.709}, "vCPU_hours": 0.13, "longest_run": "Our DFT code, HSE06+D3 relaxation (6 atoms, 54 k-points, 6 steps): 15 s on 16 vCPUs (Intel Xeon)"}, {"method": "HSEsol", "program": "our DFT code", "values": {"formation energy": -0.711}, "vCPU_hours": 0.11, "longest_run": "Our DFT code, HSEsol relaxation (6 atoms, 54 k-points, 4 steps): 12 s on 16 vCPUs (Intel Xeon)"}, {"method": "PBE0", "program": "our DFT code", "values": {"formation energy": -0.644}, "vCPU_hours": 0.11, "longest_run": "Our DFT code, PBE0 single point with band energies (6 atoms, 5×5×5 k-mesh, bands at 1 k-point): 10 s on 16 vCPUs (AMD EPYC)"}, {"method": "r²SCAN0", "program": "our DFT code", "values": {"formation energy": -0.685}, "vCPU_hours": 0.09, "longest_run": "Our DFT code, r²SCAN0 relaxation (6 atoms, 54 k-points, 4 steps): 10 s on 16 vCPUs (Intel Xeon)"}, {"method": "r²SCANh", "program": "our DFT code", "values": {"formation energy": -0.673}, "vCPU_hours": 0.076, "longest_run": "Our DFT code, r²SCAN single point (6 atoms, 256 k-points, spin-polarised): 6 s on 4 vCPUs (Intel Xeon)"}]}, "without_a_value": [{"methods": ["AM05 in VASP"], "why": "It ran, and gave no value of this that we count. Its report says: Elemental Cl couldn't be calculated in AM05, so there is no formation energy."}, {"methods": ["OFR2 in VASP"], "why": "Our set-up doesn't run it."}]}